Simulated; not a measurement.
{"title": "Diffusion of K through TiC, by Ti vacancies", "series": ["Guests in TiC, on the Ti site", "K in conducting carbides, on a metal's site"], "method": "Plane-wave PAW DFT in our DFT code, in a neutral periodic cell of the ideal crystal, of fixed size, at 0 K, with no zero-point energy or spin–orbit coupling. The learned potentials PET-MAD-S 1.6 and PET-OMat-S 1.0 proposed starting structures, and give none of the values. r²SCAN relaxed them with quicker settings: a 2×2×2 k-mesh, a smearing of 0.2 eV, coarser grids, larger cores for a host's late metals, and plane waves that fade out around 390 eV. r²SCAN's energies are single points at those structures, on a 6×6×6 mesh (interpolated from a coarser one) with that cutoff at 390 eV and a search for lower electronic and magnetic states, and are extrapolated from a smearing of 0.1 eV to none. PBEsol, RPBE and optB86b-vdW gave single points on the coarse mesh, with spin only where r²SCAN has moments and with those structures stretched to each one's own lattice, and take r²SCAN's correction for the mesh.", "search": "As the barrier was high, each potential led a search of its own. In the one that is kept, the potential found 109 forms and tried 392 paths between them. Over both, r²SCAN made 112 relaxations, screened the saddles that could matter by single points, and made 97 climbing-image elastic bands, from bent starts. No saddle's vibrations were calculated. The search allows one vacancy, within 5.6 Å of the guest, and at most one host atom on a wrong site, so it leaves out clusters of vacancies. This is diffusion through the perfect lattice, while in a real film grain boundaries are often much faster.", "definitions": "The migration barrier is the highest saddle of the lowest path found on which the guest can travel without end, over the defect's lowest form. The pair has to travel as a whole, so the vacancy must also get round the guest, or leave it and come back. A binding energy is positive where the two attract. The activation energies are the highest saddle over the lone guest on its site, with and without the cost of making the vacancy, and hold at low temperature while few guests are paired. But where a vacancy costs less than the binding energy, most guests on these sites are paired in equilibrium, so the one with equilibrium vacancies counts from the pair, and equals the migration barrier. Clusters aren't allowed for. A guest that prefers another sort of site has to pay that difference too. A removed host atom goes to a reservoir at either of two limits. Each is where the host meets that pure element (hexagonal close-packed Ti; diamond) or, if that comes first, where the other element's vacancies cost nothing. Each method has its own limits, which are named as in r²SCAN. These are outer bounds, which ignore antisites, the host's other compounds and any that the guest would form. A relaxation volume is by how much the defect would swell a free crystal, and directions are on the conventional cell's three axes.", "known_errors": "Against measurements, the main method's activation energies with equilibrium vacancies, taken at a pure element's chemical potential or midway between the two and not at these records' narrower limits, were 51% off on average (2.25 eV, and at worst 101% too high, for Mo in MoSi₂) for 10 cases in TiC, ZrC, NbC, NiAl, MoSi₂, TiSi₂, CoSi₂ and TiN, and 9 were too high. That misses our mark for the values. The other functionals erred alike. The cell's size and the search's limits explain a part. The rest, which wasn't tested, is probably that real samples are off stoichiometry, and diffuse by clusters of defects or along boundaries. So diffusion in a real film may be many decades faster. The barrier wasn't checked apart from the other terms. In tests, a final mesh 1.6 times as dense moved 9 barriers by 0.01 eV on average (0.4% of their size, and 0.03 eV at most), and 21 vacancies' formation energies by 0.03 eV on average (1.4% of their size, and 0.13 eV at most). Cells of twice the size moved 14 barriers by 0.09 eV on average (3.0% of their size, and 0.39 eV at most), and 12 vacancies' formation energies by 0.07 eV on average (2.3% of their size, and 0.29 eV at most). VASP in our DFT code's place moved 7 barriers by 0.01 eV on average (0.3% of their size, and 0.02 eV at most), and 4 vacancies' formation energies by 0.01 eV on average (0.3% of their size, and 0.02 eV at most). The search can miss a lower path or form. Of 53 routes that a test searched again, twice as hard and with other potentials, 4 ended with a saddle or a resting form over 0.1 eV lower, and 2 with one that much higher, by up to 23% of the barrier. Binding energies are less sure in proportion. The denser mesh moved 7 of them by 0.03 eV on average (9% of their size, and 0.06 eV at most), and the larger cells moved 10 by 0.04 eV (10%, and 0.14 eV at most).", "doubts": ["Some of these results are doubtful; see the notes after them."], "host": {"name": "TiC", "structure": "rock salt", "space_group": "Fm-3m (225)", "r²SCAN lattice constants, Å": [4.328, 4.328, 4.328], "r²SCAN bulk modulus, GPa": 263, "supercell": "128 sites, at least 12.24 Å from their images", "formation energy, eV per atom": {"r²SCAN": -1.04, "PBEsol": -0.93, "RPBE": -0.88, "optB86b-vdW": -0.97}, "r²SCAN mean Bader charges, e": {"Ti": 1.79, "C": -1.79}, "r²SCAN chemical potentials, in eV from the pure elements'": {"Ti-rich (where C vacancies cost nothing)": {"Ti": -1.29, "C": -0.8}, "C-rich": {"Ti": -2.09, "C": 0.0}}}, "values": {"migration barrier, eV": {"r²SCAN": 4.91, "PBEsol": 5.47, "RPBE": 4.84, "optB86b-vdW": 5.01}, "vacancy's formation energy, eV": {"against pure Ti": {"r²SCAN": 6.41, "PBEsol": 5.8, "RPBE": 5.31, "optB86b-vdW": 6.28}, "Ti-rich (where C vacancies cost nothing)": {"r²SCAN": 5.12, "PBEsol": 4.61, "RPBE": 4.05, "optB86b-vdW": 5.2}, "C-rich": {"r²SCAN": 4.32, "PBEsol": 3.94, "RPBE": 3.55, "optB86b-vdW": 4.34}}, "activation energy with equilibrium vacancies, eV": {"Ti-rich (where C vacancies cost nothing)": {"r²SCAN": 5.46, "PBEsol": 5.75, "RPBE": 4.84, "optB86b-vdW": 5.92}, "C-rich": {"r²SCAN": 4.91, "PBEsol": 5.47, "RPBE": 4.84, "optB86b-vdW": 5.06}}, "the lone vacancy": "It rebuilds itself, which gains 3.09 eV in r²SCAN with the quicker settings. Empty or shared sites: Ti, C, C. An atom of C lies off the sites, 1.49 Å from an atom of C. An atom of C lies off the sites, 1.49 Å from an atom of C.", "binding energy of the lowest pair, eV": {"r²SCAN": 4.58, "PBEsol": 4.33, "RPBE": 4.25, "optB86b-vdW": 4.29}, "activation energy at a fixed concentration of vacancies, eV": {"r²SCAN": 0.34, "PBEsol": 1.14, "RPBE": 0.59, "optB86b-vdW": 0.72}, "the path's highest hop that moves the guest": {"in which": "the guest moves 1.26 Å, an atom of C moves 1.22 Å and an atom of C moves 1.22 Å", "its top over the lowest pair, eV": {"r²SCAN": 1.24, "PBEsol": 1.39, "RPBE": 1.13, "optB86b-vdW": 1.3}}, "directions": "That barrier is for travel in all three dimensions.", "agreement": "r²SCAN, PBEsol, RPBE and optB86b-vdW put the migration barrier from 4.84 to 5.47 eV, a spread of 13% of r²SCAN's value."}, "rates": {"about": "Each is log₁₀ of a rate in s⁻¹, as ν exp(−E/kT) with that functional's energy. ν is 18 THz, the frequency in a sine-shaped well of the limiting hop's r²SCAN height, length and mass. That leaves out the entropy and the number of equivalent hops, which can add two or more decades, and an error of 0.1 eV is 0.75 decades at 400 °C.", "one pair's passages over the highest saddle": {"100 °C": {"r²SCAN": -53.1, "PBEsol": -60.6, "RPBE": -52.1, "optB86b-vdW": -54.4}, "400 °C": {"r²SCAN": -23.5, "PBEsol": -27.7, "RPBE": -23.0, "optB86b-vdW": -24.3}, "800 °C": {"r²SCAN": -9.8, "PBEsol": -12.4, "RPBE": -9.5, "optB86b-vdW": -10.3}}}, "the lowest form, in r²SCAN": {"form": "The guest lies off the sites, 0.77 Å from the nearest. Empty or shared sites: Ti (0.8 Å from the guest), C (1.7 Å from the guest), C (1.7 Å from the guest), Ti (2.3 Å from the guest). An atom of C (2.8 Å from the guest) lies off the sites, 1.47 Å from an atom of C. An atom of C (2.8 Å from the guest) lies off the sites, 1.47 Å from an atom of C.", "guest's nearest atoms' distances, Å": {"C": [2.46, 2.46, 2.81, 2.81, 2.84, 2.84, 2.95, 2.95], "Ti": [2.91, 2.91, 2.92, 2.92]}, "guest's Bader charge, e": 0.61, "guest's Bader volume, Å³": 14.4, "guest's moment, μB": 0.0, "relaxation volume, Å³": 8.7, "atoms around the guest (x y z from it, Å)": "C 2.35 -0.52 0.52; C -2.35 -0.52 0.52; C 0.00 -0.51 2.76; C 0.00 -2.76 0.51; C 0.57 1.56 -2.30; C -0.57 2.29 -1.58; Ti 2.36 1.60 0.55; Ti -2.36 -0.55 -1.60; Ti -2.36 1.63 0.57; Ti 2.35 -0.58 -1.64; C -1.89 1.66 -1.55; C 1.90 1.54 -1.66; Ti 0.00 1.60 2.85; Ti 0.00 -2.85 -1.60; Ti -2.15 -0.53 2.68; Ti 2.15 -2.68 0.53; Ti 2.15 -0.53 2.68; Ti -2.15 -2.69 0.52"}, "the highest saddle, in r²SCAN": {"on a hop in which": "an atom of C moves 1.78 Å", "guest's nearest atoms' distances, Å": {"C": [2.46, 2.46, 2.56, 2.7, 2.84, 3.18], "Ti": [2.72, 2.83, 2.87, 2.97, 3.06, 3.13]}, "guest's Bader charge, e": 0.6, "guest's Bader volume, Å³": 14.2, "guest's moment, μB": 0.0, "relaxation volume, Å³": 17.5, "atoms around the guest (x y z from it, Å)": "C -0.66 -0.26 -2.36; C -0.65 -0.21 2.37; C -0.63 -2.48 0.02; C -0.68 2.55 -0.58; Ti 1.55 2.24 -0.03; Ti 1.42 -0.24 2.43; C -2.83 -0.17 0.00; Ti 1.53 -0.23 -2.42; Ti 1.42 -2.60 0.04; Ti -0.66 1.78 -2.40; Ti -0.66 1.96 2.34; C 1.45 1.90 2.09; C 1.52 1.87 -2.16; Ti -0.65 -2.39 -2.15; Ti -0.66 -2.39 2.19; Ti -2.81 1.95 -0.04; C 1.50 -2.35 -2.11"}, "path": {"about": "Energies here are r²SCAN's with the quicker settings, over form A, which is the lowest with the final ones. These hops can be repeated without end, and each round advances the guest by 1.53 Å along [1 1 0] on average.", "forms": {"A": {"energy, eV": 0.0, "form": "The guest lies off the sites, 0.77 Å from the nearest. Empty or shared sites: Ti (0.8 Å from the guest), C (1.7 Å from the guest), C (1.7 Å from the guest), Ti (2.3 Å from the guest). An atom of C (2.8 Å from the guest) lies off the sites, 1.47 Å from an atom of C. An atom of C (2.8 Å from the guest) lies off the sites, 1.47 Å from an atom of C."}, "B": {"energy, eV": 1.7, "form": "The guest lies off the sites, 0.94 Å from the nearest. Empty or shared sites: Ti (0.9 Å from the guest), C (1.5 Å from the guest), C (1.8 Å from the guest), Ti (2.1 Å from the guest). An atom of C (2.7 Å from the guest) lies off the sites, 1.41 Å from an atom of C. An atom of C (3.1 Å from the guest) lies off the sites, 1.5 Å from an atom of C."}, "C": {"energy, eV": 1.96, "form": "The guest lies off the sites, 0.93 Å from the nearest. Empty or shared sites: Ti (0.9 Å from the guest), C (1.5 Å from the guest), C (1.8 Å from the guest), Ti (2.2 Å from the guest). An atom of C (2.7 Å from the guest) lies off the sites, 1.41 Å from an atom of C. An atom of C (3.3 Å from the guest) lies off the sites, 1.62 Å from an atom of C."}, "D": {"energy, eV": 4.32, "form": "The guest is on a site of Ti, 0.58 Å from its centre. Empty or shared sites: C (1.7 Å from the guest), C (1.9 Å from the guest), Ti (2.5 Å from the guest), Ti (4.1 Å from the guest). An atom of C (2.8 Å from the guest) lies off the sites, 1.46 Å from an atom of C. An atom of Ti (2.8 Å from the guest) lies off the sites, 1.84 Å from an atom of C. An atom of C (3.7 Å from the guest) lies off the sites, 1.41 Å from an atom of C."}, "E": {"energy, eV": 4.32, "form": "The guest is on a site of Ti, 0.57 Å from its centre. Empty or shared sites: C (1.7 Å from the guest), C (1.9 Å from the guest), Ti (4.0 Å from the guest). An atom of C (2.8 Å from the guest) lies off the sites, 1.49 Å from an atom of C. An atom of C (3.7 Å from the guest) lies off the sites, 1.42 Å from an atom of C."}, "F": {"energy, eV": 3.93, "form": "The guest is on a site of Ti, 0.63 Å from its centre. Empty or shared sites: C (1.7 Å from the guest), C (1.8 Å from the guest), Ti (3.9 Å from the guest). An atom of C (3.0 Å from the guest) lies off the sites, 1.5 Å from an atom of C. An atom of C (4.1 Å from the guest) lies off the sites, 1.34 Å from an atom of C."}, "G": {"energy, eV": 2.52, "form": "The guest lies off the sites, 0.96 Å from the nearest. Empty or shared sites: Ti (1.0 Å from the guest), C (1.2 Å from the guest), Ti (3.4 Å from the guest). An atom of C (4.0 Å from the guest) lies off the sites, 1.48 Å from an atom of C."}, "H": {"energy, eV": 1.56, "form": "The guest lies off the sites, 1.09 Å from the nearest. Empty or shared sites: C (1.1 Å from the guest), Ti (1.1 Å from the guest), Ti (2.3 Å from the guest). An atom of C (2.7 Å from the guest) lies off the sites, 1.46 Å from an atom of C."}, "I": {"energy, eV": 2.03, "form": "The guest lies off the sites, 1.07 Å from the nearest. Empty or shared sites: C (1.1 Å from the guest), Ti (1.2 Å from the guest), Ti (2.2 Å from the guest). An atom of C (3.0 Å from the guest) lies off the sites, 1.49 Å from an atom of C."}, "J": {"energy, eV": 0.46, "form": "The guest lies off the sites, 0.91 Å from the nearest. Empty or shared sites: C (0.9 Å from the guest), Ti (1.6 Å from the guest), Ti (1.7 Å from the guest), C (2.2 Å from the guest). An atom of C (2.5 Å from the guest) lies off the sites, 1.41 Å from an atom of C. An atom of C (2.6 Å from the guest) lies off the sites, 1.49 Å from an atom of C."}}, "hops": [{"from": "A", "to": "B", "in which": "an atom of C moves 3.15 Å", "top, eV": 2.72}, {"from": "B", "to": "C", "in which": "an atom of C moves 0.37 Å and an atom of C moves 0.35 Å", "top, eV": 1.95}, {"from": "C", "to": "D", "in which": "an atom of Ti moves 2.02 Å", "top, eV": 4.52}, {"from": "D", "to": "E", "in which": "an atom of Ti moves 0.47 Å", "top, eV": 4.33}, {"from": "E", "to": "F", "in which": "an atom of Ti moves 0.76 Å and an atom of C moves 0.73 Å", "top, eV": 4.71}, {"from": "F", "to": "G", "in which": "an atom of C moves 1.78 Å", "top, eV": 4.97}, {"from": "G", "to": "F", "in which": "an atom of C moves 1.78 Å", "top, eV": 4.97}, {"from": "F", "to": "E", "in which": "an atom of Ti moves 0.76 Å and an atom of C moves 0.73 Å", "top, eV": 4.71}, {"from": "E", "to": "D", "in which": "an atom of Ti moves 0.47 Å", "top, eV": 4.33}, {"from": "D", "to": "C", "in which": "an atom of Ti moves 2.02 Å", "top, eV": 4.52}, {"from": "C", "to": "B", "in which": "an atom of C moves 0.37 Å and an atom of C moves 0.35 Å", "top, eV": 1.95}, {"from": "B", "to": "A", "in which": "an atom of C moves 3.15 Å", "top, eV": 2.72}, {"from": "A", "to": "H", "in which": "an atom of C moves 2.09 Å and an atom of C moves 1.53 Å", "top, eV": 2.27}, {"from": "H", "to": "I", "in which": "an atom of C moves 1.29 Å", "top, eV": 2.6}, {"from": "I", "to": "J", "in which": "an atom of C moves 2.12 Å", "top, eV": 3.71}, {"from": "J", "to": "J", "in which": "the guest moves 1.26 Å, an atom of C moves 1.22 Å and an atom of C moves 1.22 Å", "top, eV": 1.23}, {"from": "J", "to": "I", "in which": "an atom of C moves 2.12 Å", "top, eV": 3.71}, {"from": "I", "to": "H", "in which": "an atom of C moves 1.29 Å", "top, eV": 2.6}, {"from": "H", "to": "A", "in which": "an atom of C moves 2.09 Å and an atom of C moves 1.53 Å", "top, eV": 2.27}]}, "notes_on_the_results": {"doubts": ["A host atom's hop limits the path, and atoms can take wrong sites well under its top. Cycles with two host atoms on wrong sites weren't tried, so the barrier is an upper bound.", "The search stopped with hops still untried that might give a lower path."]}, "run_times": ["r²SCAN relaxation of the perfect supercell, in our DFT code (128 atoms): 61 s on 16 vCPUs (AMD EPYC).", "r²SCAN single points at the full cutoff, on the fine mesh with a search for lower electronic states, and on the coarse mesh, in our DFT code, 2 runs (127 to 128 atoms): 325 to 355 s each on 32 vCPUs (AMD EPYC).", "single points in PBEsol, RPBE, optB86b-vdW, in our DFT code, 2 runs (127 to 128 atoms): 92 to 114 s each on 8 vCPUs (AMD EPYC).", "relaxations of a reference crystal or molecule in each functional, in our DFT code, 8 runs (2 to 8 atoms): 4 to 15 s each on 8 vCPUs (AMD EPYC).", "a search for forms and paths with the learned potential PET-OMat-S 1.0, which only proposes structures (127 atoms): 9,834 s on 8 vCPUs (AMD EPYC).", "a stretch of the search for the lowest path, which is many r²SCAN relaxations and elastic bands, in our DFT code, 2 runs (127 atoms): 1,043 to 1,299 s each on one H100.", "a search for forms and paths with the learned potential PET-MAD-S 1.6, which only proposes structures (127 atoms): 16,853 s on 8 vCPUs (AMD EPYC).", "r²SCAN single points at the full cutoff, on the fine mesh with a search for lower electronic states, and on the coarse mesh, in our DFT code, 5 runs (127 to 128 atoms): 26 to 78 s each on one H100.", "single points in PBEsol, RPBE, optB86b-vdW, in our DFT code, 2 runs (127 to 128 atoms): 9 to 32 s each on one H100.", "a search for single sites' forms with the learned potential PET-OMat-S 1.0, which only proposes structures, 2 runs (127 to 128 atoms): 67 to 456 s each on 4 vCPUs (AMD EPYC).", "r²SCAN relaxations of one site, in our DFT code, 2 runs (127 to 128 atoms): 100 to 619 s each on 8 vCPUs (AMD EPYC, AMD EPYC 9755)."]}